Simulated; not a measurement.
{"formula": "Ba2PdZn4Si3", "space_group": "P-4m2", "property": "optical response and colour of a metal", "method": {"name": "r²SCAN", "program": "dft", "known_error": "In our tests on 21 metals, its reflectance near 633 nm missed the measured one by 4 percentage points in the median, but by 19 to 28 in copper, TiN and AuAl₂, and in an earlier test by 38 in VN."}, "notes": ["The spectrum is that of independent particles, without local fields or spin–orbit coupling. The free electrons' damping isn't calculated, but taken as 0.1 eV. The transitions between bands are smeared by 0.1 eV, and their lifetimes, which would smooth peaks and dips, are left out.", "A reflectance is a flat surface's at normal incidence, and the colour is that of its mirror reflection in daylight. They and ε are means over polarisations. The film is free-standing and has that mean ε, and the sunlight is AM1.5G. The sphere is far smaller than the wavelength, and a value for a range is a mean over photon energy.", "The lowest plasmon is taken as the first energy at which ε₁ rises through zero with an ε₂ under 2, or under 5 if that zero is sharp. The strongest peak of energy loss can lie far higher. Over 8 eV ε₁ often grazes zero, so the plasmon can be many eV wide, and another zero could have counted. Its energy hasn't been tested against measurement."], "structure": {"cell": {"a": 4.446, "c": 10.377}, "sites": [["Ba", "2g", 0, 0.5, 0.2498], ["Pd", "1a", 0, 0, 0], ["Zn", "1c", 0.5, 0.5, 0.5], ["Zn", "1d", 0, 0, 0.5], ["Zn", "2g", 0, 0.5, 0.8776], ["Si", "1b", 0.5, 0.5, 0], ["Si", "2g", 0, 0.5, 0.6295]], "relaxed_in": "r²SCAN", "starting_structure": "a calculated one from the Alexandria database"}, "values": {"unscreened_plasma_energy_of_free_electrons_eV": 3.47, "least_unscreened_plasma_energy_over_polarisations_eV": 1.67, "polarisation_of_plasmon_and_onset": "across c", "lowest_plasmon_eV": 12.12, "interband_onset_eV": null, "reflectance_percent": {"450 nm": 55, "550 nm": 54, "633 nm": 50, "650 nm": 50}, "permittivity_at_633_nm": {"ε1": 9.8, "ε2": 21}, "interband_ε2": {"0.5 eV": 32, "0.75 eV": 20, "1 eV": 17, "1.25 eV": 20, "1.5 eV": 16, "2 eV": 21, "3 eV": 17, "5 eV": 7.1}, "colour_CIELAB": {"L*": 78, "a*": -2, "b*": -2, "C*": 3}, "sunlight_absorbed_by_an_opaque_piece_percent": 47, "daylight_through_a_10_nm_film_percent": 19, "width_of_hyperbolic_range_eV": 0.0, "absorption_of_a_small_sphere_in_water_um2_per_um3": {"400 to 700 nm": 12, "700 to 1350 nm": 6.2}, "mean_interband_ε2_from_800_to_2500_nm": 20}, "ground_state": {"method": "r²SCAN", "program": "dft", "energy_above_hull_meV_per_atom": 76, "magnetic_order": "none"}, "notes_on_the_results": {"notes": ["The free electrons' plasma energy is 3.47 eV (4.1 across c and 1.7 along c). The plasmon is given for light polarised across c, where the crystal conducts best. That polarisation's ε₁ first rises through zero at 1.08 eV, but with an ε₂ of 15 that is too damped to count as a plasmon. The lowest zero that is sharp, or has little loss, is the plasmon at 12.12 eV.", "Up to 8 eV, the mean ε₂ of the transitions between bands has a local peak of 24 at 2.2 eV. For light polarised across c, the ε₂ of the transitions between bands is already over 1 at 0.3 eV, the lowest energy that is looked at, so no onset is given. A clear window, in which it stays under 1 just above the plasmon, is looked for only where the plasmon lies under 5 eV.", "At 633 nm, depending on the polarisation, it reflects 49% across c and 53% along c, a contrast of 4 points.", "Between 0.5 and 5 eV, a small sphere of it in water absorbs with its most prominent peak at 1.48 eV, where its cross-section for each volume is 7.5 μm² per μm³ and ε is 4.8 + 13i for the polarisation that absorbs most. By 5 eV that cross-section has risen further, to 76. The sphere's plasmon needs ε₁ near −3.5 and a small ε₂.", "From 0.3 eV, the lowest energy that is looked at, to 1.08 eV, ε₁ is negative for one polarisation and positive for another, and that is the widest of several such stretches. But to count as hyperbolic it has to be larger in size than ε₂ in both, and no such range is 0.05 eV wide. Within that stretch it comes nearest at 0.64 eV, where ε is −31 + 33i across c and 16 + 17i along c."]}, "run_times": {"this_property": ["r²SCAN single point with independent-particle optics (10 atoms, 294 k-points, 147-point k-mesh for the optics, 124 bands, k·p interpolation between the k-points): 71 s on 4 vCPUs (AMD EPYC)."]}}